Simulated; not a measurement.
{"formula": "HgGa2Te4", "space_group": "I-4", "property": "Seebeck coefficient against doping and temperature", "of": {"carriers": "electrons"}, "method": {"name": "Boltzmann equation at a constant relaxation time, on r²SCAN's bands with spin–orbit coupling and without rVV10", "program": "The DFT code and BoltzTraP2 26.3.1", "known_error": "In our tests on 18 doped crystals with gaps under 1 eV in r²SCAN, it missed 76 measured coefficients by 24 μV/K in the median, and nine in ten by under 100."}, "notes": ["BoltzTraP2 interpolated the bands from 269 k-points that symmetry leaves distinct, and misses further points near the edges by about 1 meV.", "Each mass is that of one parabolic band with as many electrons and the same conductivity or Seebeck coefficient. Those are of the electrons alone, and count the undoped crystal's own among them.", "The values without an axis are for grains of all orientations side by side.", "While one sign of carrier conducts, the coefficient depends on how the relaxation time changes with energy, and not on its length. The second set of values has scattering in proportion to the density of states, which in doped crystals missed measurements by more, nearly always falling short, and sometimes had the wrong sign.", "The highest power factor is sought among the dopings of 10¹⁷ to 10²¹ per cm³ that give the coefficient the carriers' own sign, and leave the Fermi level within 0.5 eV of the gap.", "Doping only moves the Fermi level in the static crystal's bands, which is crude at 10²¹ per cm³. Phonon drag and polarons are left out, and whether the crystal can be so doped or so heated isn't calculated.", "The remaining notes are on the crystal's structure and ground state.", "Without spin–orbit coupling, a narrow gap in r²SCAN+rVV10 of a compound of Sb, Te, Hg or Tl can be too wide as well as too narrow.", "With spin–orbit coupling a gap in r²SCAN+rVV10 is usually too narrow, so it needn't be nearer the real one than the gap without."], "caution": "Some of these results are doubtful; see the notes after them.", "structure": {"cell": {"a": 6.147, "c": 11.787}, "sites": [["Hg", "2a", 0, 0, 0], ["Ga", "2b", 0, 0, 0.5], ["Ga", "2c", 0, 0.5, 0.25], ["Te", "8g", 0.2223, 0.2491, 0.6392]], "relaxed_in": "r²SCAN+rVV10", "starting_structure": "a calculated one from the Materials Project"}, "values": {"net_doping_per_cm3": [1e+18, 1e+19, 1e+20, 1e+21], "seebeck_coefficient_microvolt_per_K": {"300 K": [-385, -203, -75, -26], "600 K": [-498, -304, -139, -52], "900 K": [-551, -370, -191, -76]}, "seebeck_coefficient_with_scattering_by_density_of_states_microvolt_per_K": {"300 K": [-296, -128, -34, 7], "600 K": [-411, -221, -73, 7], "900 K": [-464, -283, -111, 1]}, "seebeck_coefficient_by_axis_microvolt_per_K": {"a": {"300 K": [-385, -202, -76, -29], "600 K": [-499, -306, -141, -57], "900 K": [-554, -373, -195, -82]}, "c": {"300 K": [-387, -203, -73, -17], "600 K": [-496, -302, -134, -35], "900 K": [-542, -362, -181, -54]}}, "conductivity_over_relaxation_time_1e18_per_ohm_m_s": {"300 K": [0.14, 1.4, 12, 70], "600 K": [0.12, 1.2, 11, 67], "900 K": [0.11, 1.1, 9.7, 63]}, "conductivity_over_relaxation_time_by_axis_1e18_per_ohm_m_s": {"a": {"300 K": [0.15, 1.5, 12, 80], "600 K": [0.13, 1.3, 12, 77], "900 K": [0.12, 1.1, 11, 73]}, "c": {"300 K": [0.12, 1.2, 9.9, 49], "600 K": [0.11, 1.0, 9.0, 47], "900 K": [0.092, 0.88, 7.9, 43]}}, "undoped_seebeck_coefficient_microvolt_per_K": {"600 K": -396, "900 K": -296}, "undoped_seebeck_coefficient_with_scattering_by_density_of_states_microvolt_per_K": {"600 K": -264, "900 K": -278}, "undoped_seebeck_coefficient_by_axis_microvolt_per_K": {"a": {"600 K": -393, "900 K": -312}, "c": {"600 K": -403, "900 K": -258}}, "undoped_conductivity_over_relaxation_time_1e18_per_ohm_m_s": {"600 K": 0.00058, "900 K": 0.023}, "undoped_conductivity_over_relaxation_time_by_axis_1e18_per_ohm_m_s": {"a": {"600 K": 0.00063, "900 K": 0.025}, "c": {"600 K": 0.00049, "900 K": 0.02}}, "undoped_carriers_of_each_sign_per_cm3": {"600 K": 3300000000000000.0, "900 K": 1.5e+17}, "fermi_level_above_the_conduction_band_bottom_eV": {"300 K": [-0.04, 0.03, 0.15, 0.47], "600 K": [-0.16, -0.03, 0.13, 0.46], "900 K": [-0.3, -0.12, 0.09, 0.43]}, "conductivity_mass_in_electron_masses": {"300 K": [0.2, 0.2, 0.25, 0.4], "600 K": [0.23, 0.23, 0.26, 0.42], "900 K": [0.26, 0.27, 0.29, 0.45]}, "seebeck_mass_in_electron_masses": {"300 K": [0.43, 0.46, 0.56, 0.86], "600 K": [0.52, 0.53, 0.59, 0.87], "900 K": [0.59, 0.59, 0.64, 0.87]}, "highest_power_factor_over_relaxation_time_1e10_W_per_m_K2_s": {"300 K": 7.0, "600 K": 21, "900 K": 40}, "doping_at_that_power_factor_per_cm3": {"300 K": 4e+19, "600 K": 1e+20, "900 K": 3e+20}, "seebeck_coefficient_at_that_power_factor_microvolt_per_K": {"300 K": -113, "600 K": -120, "900 K": -119}, "gap_of_these_bands_eV": 0.9}, "ground_state": {"method": "r²SCAN+rVV10", "program": "dft", "energy_above_hull_meV_per_atom": 0, "magnetic_order": "none"}, "notes_on_the_results": {"notes": ["The undoped crystal's own electrons and holes change the coefficient by 10 μV/K or more up to 10¹⁸ per cm³ at 900 K, and the second set's often at heavier doping and lower temperature too. Those values hang on the gap, and on giving electrons and holes the same relaxation time. r²SCAN usually makes a gap too narrow. HSE06 gives these bands a gap of 1.25 eV.", "The bands have a gap of 0.90 eV, against a gap of 1.17 eV without spin–orbit coupling.", "Within 0.3 eV of their bottom, the conduction bands have minima at Γ (one valley), at the zone-boundary point k = (0.5, 0.5, 0) (2 valleys, 0.01 eV higher) and at the zone-boundary point k = (0, 0, 1) (one valley, 0.07 eV higher). Here k is in the reciprocal axes of the conventional cell. Valleys with a barrier of under 15 meV between them count as one.", "The undoped values hang on the gap, and the coefficient above all on the assumption that electrons and holes have the same relaxation time. At 600 K they hold only for a perfect crystal, since a real one's defects can outnumber so few carriers. At 300 K the gap is too wide for the sums to give them."]}, "run_times": {"this_property": ["r²SCAN single point, 2 runs (7 atoms): 12 s (4×4×4 k-mesh) and 20 s (200 k-points) on 4 vCPUs (AMD EPYC).", "r²SCAN single point with band energies, 2 runs (7 atoms, 4×4×4 k-mesh): 15 s (bands at 24 k-points) and 21 s (bands at 62 k-points) on 4 vCPUs (AMD EPYC).", "r²SCAN+SOC single point with band energies, 4 runs (7 atoms, 4×4×4 k-mesh): from 23 s (bands at 34 k-points) to 54 s (bands at 58 k-points) on 16 vCPUs (Intel Xeon), summing to 2.5 min.", "BoltzTraP2, band interpolation and Boltzmann transport (7 atoms, 12 bands, 269 irreducible k-points): 11 s on 4 vCPUs (AMD EPYC).", "BoltzTraP2, band interpolation and search for valleys (7 atoms, 12 bands, 269 irreducible k-points): 8 s on 4 vCPUs (AMD EPYC).", "Together these used 47 vCPU-minutes."]}}